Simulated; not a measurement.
{"material": "amorphous Hf₅₃Sr₄₇ oxide", "nominal_atomic_percent": {"Hf": 20.95, "O": 60.47, "Sr": 18.58}, "how_its_cells_were_made": "The learned potential PET-MAD-S 1.6 cooled 6 melts of about 100 atoms (starting temperature 4300 to 4500 K) at 94 to 300 K/ps, with its pressure corrected to DFT's, to 45% of their starting temperature, and then to 300 K in a few ps. VASP, in r²SCAN+rVV10 without spin, then relaxed each glass's atoms and volume at 0 K. Springs kept the hot anions from pairing. So fast a quench leaves more disorder than a real glass has, and the composition may really crystallise or unmix.", "cell": "Number 5 of 6. One cell's values scatter about the glass's.", "atoms_in_the_cell": {"Hf": 21, "O": 60, "Sr": 18}, "structure": {"method": "A learned potential's quench, last relaxed in r²SCAN+rVV10 by our DFT code.", "cubic_cell_side_angstrom": 11.51, "positions_angstrom": {"Hf": [[4.9, 2.54, 3.63], [2.23, 3.69, 5.89], [9.99, 1.14, 2.03], [7.36, 8.34, 8.33], [4.14, 9.45, 7.55], [10.93, 3.99, 7.33], [1.51, 0.76, 10.83], [11.08, 4.06, 3.17], [2.9, 3.72, 0.86], [6.01, 11.27, 9.41], [3.99, 11.12, 1.19], [5.25, 6.08, 5.95], [9.1, 10.29, 3.88], [1.14, 6.23, 0.52], [5.66, 2.98, 6.83], [8.46, 1.94, 8.28], [7.68, 5.09, 8.39], [10.72, 1.43, 5.41], [1.8, 9.22, 9.62], [6.14, 11.34, 5.91], [10.09, 7.34, 9.65]], "O": [[11.25, 1.0, 0.3], [3.11, 6.07, 1.15], [6.31, 9.92, 7.45], [5.1, 9.56, 1.44], [5.63, 4.76, 7.9], [9.55, 5.31, 3.39], [7.78, 3.44, 7.03], [0.71, 2.44, 6.53], [10.76, 6.0, 11.01], [9.74, 3.12, 1.68], [7.82, 3.56, 9.67], [7.91, 0.62, 9.71], [0.61, 0.01, 5.47], [9.13, 0.96, 4.04], [9.17, 8.94, 8.44], [2.54, 1.67, 0.84], [3.14, 2.3, 4.8], [2.13, 9.67, 7.44], [9.51, 0.77, 6.97], [3.74, 2.79, 7.26], [1.91, 2.04, 9.51], [1.24, 4.73, 7.6], [0.98, 4.62, 4.57], [11.37, 2.09, 3.5], [0.87, 4.37, 1.7], [9.75, 5.55, 8.03], [10.28, 2.75, 8.73], [5.7, 4.14, 5.18], [0.57, 10.89, 9.51], [3.36, 5.36, 5.97], [4.53, 0.9, 2.62], [6.68, 7.22, 1.15], [5.43, 0.29, 11.21], [4.17, 11.15, 8.69], [4.58, 3.81, 11.4], [4.33, 7.82, 6.45], [1.62, 8.0, 11.2], [1.3, 7.73, 5.04], [8.49, 0.3, 1.07], [2.5, 10.41, 2.41], [6.43, 9.32, 9.91], [1.73, 4.59, 10.88], [9.88, 9.31, 5.3], [6.4, 1.16, 7.69], [10.13, 3.46, 5.55], [7.95, 6.79, 9.57], [10.74, 10.85, 2.72], [5.17, 6.55, 4.04], [7.13, 10.39, 4.54], [0.28, 7.08, 2.13], [2.64, 10.56, 11.12], [7.01, 6.81, 7.0], [3.65, 3.88, 2.72], [4.29, 10.73, 5.83], [0.28, 8.05, 8.8], [6.45, 3.17, 2.52], [9.79, 8.62, 11.16], [6.03, 1.67, 5.17], [3.56, 8.28, 9.15], [8.65, 8.76, 2.73]], "Sr": [[2.58, 6.19, 3.6], [11.02, 10.02, 7.19], [1.95, 7.0, 7.14], [9.09, 6.72, 1.36], [8.03, 3.44, 4.34], [3.32, 4.1, 9.18], [1.92, 1.09, 3.2], [2.22, 9.8, 4.78], [6.87, 2.22, 0.29], [0.53, 9.39, 1.43], [7.44, 9.58, 0.62], [2.32, 0.78, 7.42], [4.51, 7.81, 11.39], [5.55, 5.29, 1.86], [6.2, 8.49, 3.31], [9.82, 10.95, 10.44], [10.63, 7.22, 4.44], [10.92, 3.54, 10.99]]}}, "density": {"method": "The volume that VASP's r²SCAN+rVV10 gave after the learned potential's quench.", "known_error": "It was 4% from the measured density (root mean square) in 45 oxide glasses and dense films.", "g_per_cm3": 6.84}, "thermal_conductivity": {"method": "Calculated by the harmonic theory of Allen and Feldman, in r²SCAN+rVV10 without spin, by our plane-wave PAW DFT code. That relaxed the cell's atoms again at its volume, to 0.003 eV/Å, and found its force constants by perturbation theory, at 500 eV and Γ. They were interpolated to 4×4×4 wavevectors, with the long-ranged forces of the Born charges. A mode's diffusivity sums its couplings to the others by the heat flux, and we gave that sum's delta function a Gaussian's standard deviation of 0.92 meV, which is four spacings of the lower half of the modes. The modes have Bose–Einstein statistics, and the structure is frozen at every temperature. Anharmonicity, the long free paths of sound waves, any electrons' heat and a film's interfaces are left out.", "known_error": "It usually reads low, and it failed its check on films. For about 55 bulk oxide glasses at room temperature, it gave a median 0.8 of the measured value, and 0.65 to 1.1 for eight in ten. About a quarter of those were measured as diffusivities, which we multiplied by our own heat capacities. For 19 oxide and nitride films the median was 0.8 too, but that range was 0.5 to 1.6, and it predicted the changes between one laboratory's films no better than assuming none. In–Zn and In–Ga–Zn oxides read 0.45 to 0.75, and no oxide of Hf or Zr could be checked. Other temperatures are nearly unchecked, and the cold values can be much lower still, as Si₃N₄'s was at 100 K.", "at_300_k_w_per_m_k": 0.659, "along_x_y_and_z_at_300_k_w_per_m_k": [0.629, 0.714, 0.634], "by_temperature_w_per_m_k": {"100 K": 0.38, "150 K": 0.492, "200 K": 0.569, "250 K": 0.622, "300 K": 0.659, "400 K": 0.704, "500 K": 0.728, "600 K": 0.743}}, "dielectric_response": {"method": "Perturbation theory in r²SCAN+rVV10 by our DFT code, on a shifted 2×2×2 mesh, with the ions' part from the harmonic modes at Γ. One soft mode can dominate that part in a cell.", "known_error": "These weren't themselves checked against measurements. In 356 oxide cells both constants were a median 2% above those of a method in VASP, whose static constant erred by about 25% against measured oxides. That one was 1.6 to 1.8 times too high for five of nine films with much La or Zr, and only 0.4 to 0.6 of the four highest measured constants, those of Nb₂O₅, SrTa₂O₆, LaLuO₃ and a bismuth borate.", "electronic_dielectric_constant": 3.61, "static_dielectric_constant": 14.5, "mean_born_charges_e": {"Hf": 4.53, "O": -2.34, "Sr": 2.5}}, "notes_on_the_results": {"remarks": ["1 of the 6 melts showed Bragg peaks at first, and ended amorphous only when cooled again, faster."]}, "run_times": ["r²SCAN+rVV10 relaxation, perturbation theory with a field and Allen–Feldman sums in our DFT code (99 atoms): 796 s on 16 vCPUs (AMD EPYC)."]}